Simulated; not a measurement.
{"property": "hyperfine couplings of a paramagnetic defect, as ESR and ENDOR would see them", "host": "rutile SnO₂", "formula": "SnO2", "defect": "Ag on a site of Sn", "symbol": "Ag_Sn", "charge": -2, "spin_S": "1/2", "method": "Every coupling is calculated by DFT, and not measured, in the plane-wave PAW program VASP 6.6.1 (a patched build), with the tensors as in Szász, Hornos, Marsman and Gali (Phys. Rev. B 88, 075202). Each is under its method's name: the screened hybrid HSE06; DD-PBE0, an unscreened hybrid with a share of 1/ε∞ = 0.243 of exact exchange (with ε∞ from r²SCAN in our DFT code); the meta-GGA r²SCAN; or the GGA PBEsol. With less exact exchange a trapped carrier tends to spread further. The cell has 120 sites, on r²SCAN's lattice from our DFT code, with one mean-value k-point, a cutoff of 400 eV and the PAW files Ag_sv_GW, O and Sn_d_GW. The starting structure and the spin came from an earlier search over sites, shapes and spins, in r²SCAN and HSE06 in our DFT code. HSE06 relaxed it at that spin, aiming at forces under 0.05 eV/Å. Each method was then made self-consistent at that one structure and spin, from HSE06's orbitals. To show the one k-point's error, which is probably smaller in the hybrids, PBEsol was also run on a 2×2×2 Monkhorst–Pack mesh. The contact term includes VASP's perturbative term for the core's polarisation at Ag and O, which VASP finds with a GGA's potential in every method. It leaves out the frozen core's polarisation at Sn. The calculation is scalar-relativistic, with no spin–orbit coupling, and so has no g shift and no orbital term. It has no vibrations either. Nuclear spins, moments and abundances are from EasySpin's table, after Stone (IAEA INDC(NDS)-0658 and 0650).", "lab_check": "For transition-metal guests' own nuclei, the method missed its check against 28 measured couplings: HSE06's median error in a coupling's size was 39%, with 8 within 30%. DD-PBE0's was 39%, r²SCAN's 51% and PBEsol's 48%. Even the 16 d³ and d⁵ ions of V to Fe, which have little orbital moment, were all too small in size in HSE06, by 30 to 57%. The 5 d⁷ and d⁸ ions of Co, Ni and Cu, whose orbital term is left out, were all too large, by 15 to 216%. For nuclei other than transition-metal guests' own, the method passed its check against 73 measured couplings of 45 centres: HSE06's median error in a coupling's size was 7%, with 65 within 30%. DD-PBE0's was 7%, r²SCAN's 10% and PBEsol's 19%. HSE06's median error in 16 measured quadrupole couplings' sizes was 8%, and 58 of 71 centres had the point group of their source's model. Signs weren't checked, and many of the measured values were read from abstracts or from others' tables. Another 8 measured centres have no finished calculation.", "known_error": "In tests in HSE06 on a few centres, the largest coupling of the atom with the most spin changed by up to 7% in a cell twice as large (5 centres, in SiC, AlN, Si₃N₄ and HfO₂), by up to 3% with a higher cutoff and finer grids (9 centres), and by under 1% when relaxed further (10). In the first two of those tests, weaker couplings changed by up to 11% and 6%. All of those were at the Γ point. For five more centres in smaller cells of InGaZnO₄, In₂O₃ and ZnO, three of them at a mean-value point, the higher cutoff and finer grids changed none by over 4%. In narrower gaps the spin reaches further, and the errors are larger: for Se⁺ in Si, in PBEsol, 512 sites on a mesh changed the nearest Si's coupling by about 20%, and a weaker one by over a factor of two. Each PAW file was tested on a few small radicals or free ions, against all-electron X2C in PySCF in the same functional, with the coupling's operator by our own code. Each isotope below has VASP's error in a for the worst test with s-like spin, and for the worst with pure p or d spin, whose a comes from polarisation alone, where there was such a test. Those errors are percentages of the all-electron HSE06 value, and a positive one lies on the side away from zero. With p or d spin, much of r²SCAN's and PBEsol's difference from HSE06 in a is this error in the core's treatment, so b and the atoms' spins compare the functionals more fairly. The field gradients weren't tested in that way. Quadrupole couplings of B, Zn, Ga, Ge and In may be somewhat off. Searching 47 defects again, with three times the random moves, found a state that was over 0.1 eV lower at 5 of their 154 stable charges (3%), all in oxides.", "definitions": "Couplings are for H = S·A·I, with the state's whole spin S, and include the sign of the isotope's magnetic moment. The isotropic part a is the contact term. The axial part b is half of the dipolar principal value of largest size, so an axial tensor has a + 2b along its axis and a − b across it. At g = 2, 28.0 MHz splits a line by 1 mT. Vzz is the electric field gradient's principal value of largest size, and η is |Vxx − Vyy|/|Vzz|. In the methods other than HSE06, b and Vzz are from the principal values whose axes lie nearest to HSE06's. An atom's spin is the net spin, in electrons, of all the space that is nearer to it than to any other atom, so a vacancy's is shared among its neighbours. The parts by angular momentum are those within its PAW sphere, which misses much of a diffuse orbital and can take in some of a neighbour's. Places are in Å from the defect's middle. They and the axes are in the Cartesian frame of the primitive cell below. A small v is a vacancy.", "notes": ["Spin lies in the d shell of Ag. Except in high-spin d⁵ and octahedral d³, the missing orbital term can change its couplings by up to a factor of three, or even their sign."], "structure_in_HSE06": {"in_words": "One Ag lies on a 6-fold site of Sn, with 6 O at 2.11 to 2.28 Å.", "atoms_as_element_x_y_z_spin": ["Ag 0.00 0.00 0.00 0.60", "O -1.49 1.50 0.00 0.11", "O 1.49 -1.50 0.00 0.11", "O -0.98 -0.97 -1.77 0.05", "O 0.98 0.97 1.78 0.05", "O 1.00 0.98 -1.81 0.02", "O -1.00 -0.98 1.81 0.02"]}, "spin_on_all_atoms_by_element": {"HSE06": {"Ag": 0.59, "O": 0.39, "Sn": 0.01}, "DD-PBE0": {"Ag": 0.59, "O": 0.39, "Sn": 0.01}, "r²SCAN": {"Ag": 0.54, "O": 0.44, "Sn": 0.02}, "PBEsol": {"Ag": 0.48, "O": 0.48, "Sn": 0.04}, "PBEsol on the mesh": {"Ag": 0.49, "O": 0.48, "Sn": 0.03}}, "isotopes": {"¹⁰⁷Ag": {"I": "1/2", "γ/2π_MHz/T": -1.731, "natural_abundance_percent": 51.839, "tests_on_radicals": {"with pure d spin": {"all_electron_a_in_HSE06_MHz": 108, "VASP's_error_percent": {"HSE06": 2}}, "with s-like spin": {"all_electron_a_in_HSE06_MHz": -1759, "VASP's_error_percent": {"HSE06": 1, "r²SCAN": 1, "PBEsol": 0}}, "VASP's_error_in_b_in_HSE06_percent": 1}}, "¹⁷O": {"I": "5/2", "γ/2π_MHz/T": -5.774, "Q_barn": -0.0256, "natural_abundance_percent": 0.038, "tests_on_radicals": {"with s-like spin": {"all_electron_a_in_HSE06_MHz": -275, "VASP's_error_percent": {"HSE06": 3, "r²SCAN": 15, "PBEsol": 6}}, "with pure p spin": {"all_electron_a_in_HSE06_MHz": -58.8, "VASP's_error_percent": {"HSE06": 5, "r²SCAN": 69, "PBEsol": 19}}, "VASP's_error_in_b_in_HSE06_percent": 2}}, "¹¹⁹Sn": {"I": "1/2", "γ/2π_MHz/T": -15.966, "natural_abundance_percent": 8.59, "tests_on_radicals": {"with s-like spin": {"all_electron_a_in_HSE06_MHz": -4108, "VASP's_error_percent": {"HSE06": -2, "r²SCAN": -3, "PBEsol": 4}}, "with pure p spin": {"all_electron_a_in_HSE06_MHz": -1134, "VASP's_error_percent": {"HSE06": -9, "r²SCAN": -22, "PBEsol": 8}}, "VASP's_error_in_b_in_HSE06_percent": 0}}}, "about_the_shells": "No symmetry was imposed on the runs. The approximate point group has those of the crystal's operations that keep the nearby atoms within 0.07 Å (0.2 Å in a flexible network, if its bonds match), and the main spins and their couplings within 15%, in HSE06 or on a mesh if one was run. Spins and tensors are averaged over it, since the supercell and its k-point often have less symmetry than the defect. Where they split like nuclei by more than that, the group found is too low. A shell is the nuclei of one element that lie about as far from the defect's middle and whose principal values match within about 5% of the largest, by symmetry or by chance. Its values are their mean, and its place, neighbours and axis are those of one of them. Only the defect's own atoms, those with the most spin and the most strongly coupled are given, and none that lies nearly as close to the defect's image in the next cell. The values are for one frozen structure, whose spin can be gathered on fewer atoms than ESR finds. A real centre that hops or tunnels between like distortions shows their average, and one on another of the host's sites may differ.", "approximate_point_group": "C2h", "shells": [{"nucleus": "¹⁰⁷Ag", "count": 1, "role": "the defect's own and the one with the most spin in HSE06", "place_Å": "0.00 0.00 0.00", "neighbours": "6 O at 2.11 to 2.28 Å", "spin_on_each_atom": {"HSE06": 0.595, "DD-PBE0": 0.595, "r²SCAN": 0.541, "PBEsol": 0.482, "PBEsol on the mesh": 0.49}, "spin_in_its_sphere_in_HSE06": {"s": -0.002, "p": -0.003, "d": 0.607}, "isotropic_a_MHz": {"HSE06": 91.4, "DD-PBE0": 91.5, "r²SCAN": 86.7, "PBEsol": 47.8, "PBEsol on the mesh": 47.7}, "core's_part_of_a_in_HSE06_MHz": 23.2, "axial_b_MHz": {"HSE06": -39.3, "DD-PBE0": -39.2, "r²SCAN": -35.0, "PBEsol": -31.4, "PBEsol on the mesh": -32.0}, "principal_values_in_HSE06_MHz": [151, 111, 12.8], "axis_of_b_in_HSE06": "0.71 -0.71 0.00"}, {"nucleus": "¹⁷O", "count": 2, "place_Å": "-1.49 1.50 0.00", "from_the_nearest_atom_with_the_most_spin_Å": 2.11, "neighbours": "2 Sn at 2.01 Å and 1 Ag at 2.11 Å", "spin_on_each_atom": {"HSE06": 0.106, "DD-PBE0": 0.106, "r²SCAN": 0.113, "PBEsol": 0.112, "PBEsol on the mesh": 0.115}, "spin_in_its_sphere_in_HSE06": {"s": 0.012, "p": 0.087}, "isotropic_a_MHz": {"HSE06": -95.9, "DD-PBE0": -95.8, "r²SCAN": -101, "PBEsol": -97.4, "PBEsol on the mesh": -93.3}, "core's_part_of_a_in_HSE06_MHz": 13.1, "axial_b_MHz": {"HSE06": -17.0, "DD-PBE0": -17.0, "r²SCAN": -17.7, "PBEsol": -16.4, "PBEsol on the mesh": -17.0}, "principal_values_in_HSE06_MHz": [-130, -79.2, -78.5], "axis_of_b_in_HSE06": "-0.71 0.71 0.00", "quadrupole_coupling_eQVzz/h_MHz": {"HSE06": 7.14, "DD-PBE0": 7.13, "r²SCAN": 6.96, "PBEsol": 7.25, "PBEsol on the mesh": 7.16}, "η_in_HSE06": 0.13}, {"nucleus": "¹¹⁹Sn", "count": 4, "place_Å": "-2.36 2.36 1.60", "from_the_nearest_atom_with_the_most_spin_Å": 3.7, "neighbours": "6 O at 2.01 to 2.09 Å", "spin_on_each_atom": {"HSE06": 0.002, "DD-PBE0": 0.002, "r²SCAN": 0.003, "PBEsol": 0.005, "PBEsol on the mesh": 0.004}, "spin_in_its_sphere_in_HSE06": {"s": 0.001, "p": 0.002, "d": 0.002, "f": 0.001}, "isotropic_a_MHz": {"PBEsol": -229, "PBEsol on the mesh": -172}, "axial_b_MHz": {"HSE06": -5.45, "DD-PBE0": -5.48, "r²SCAN": -5.67, "PBEsol": -6.54, "PBEsol on the mesh": -6.71}, "principal_values_in_HSE06_MHz": [-78.1, -62.1, -61.6], "axis_of_b_in_HSE06": "-0.25 0.24 0.94"}, {"nucleus": "¹⁷O", "count": 2, "place_Å": "0.98 0.97 1.78", "from_the_nearest_atom_with_the_most_spin_Å": 2.25, "neighbours": "2 Sn at 1.97 to 1.98 Å and 1 Ag at 2.25 Å", "spin_on_each_atom": {"HSE06": 0.049, "DD-PBE0": 0.049, "r²SCAN": 0.055, "PBEsol": 0.06, "PBEsol on the mesh": 0.06}, "spin_in_its_sphere_in_HSE06": {"s": 0.004, "p": 0.043}, "isotropic_a_MHz": {"HSE06": -27.3, "DD-PBE0": -27.2, "r²SCAN": -27.4, "PBEsol": -21.1, "PBEsol on the mesh": -23.9}, "core's_part_of_a_in_HSE06_MHz": 6.89, "axial_b_MHz": {"HSE06": -8.83, "DD-PBE0": -8.82, "r²SCAN": -9.49, "PBEsol": -9.81, "PBEsol on the mesh": -9.71}, "principal_values_in_HSE06_MHz": [-45.0, -18.6, -18.4], "axis_of_b_in_HSE06": "0.38 0.38 0.84", "quadrupole_coupling_eQVzz/h_MHz": {"HSE06": -6.06, "DD-PBE0": -6.05, "r²SCAN": -5.75, "PBEsol": -5.74, "PBEsol on the mesh": -5.77}, "η_in_HSE06": 0.97}, {"nucleus": "¹¹⁹Sn", "count": 2, "caution": "Some of these results are doubtful; see the notes after them.", "place_Å": "0.00 0.00 3.20", "from_the_nearest_atom_with_the_most_spin_Å": 3.2, "neighbours": "6 O at 1.97 to 2.09 Å", "spin_on_each_atom": {"HSE06": -0.001, "DD-PBE0": -0.001, "r²SCAN": -0.001, "PBEsol": 0.0, "PBEsol on the mesh": 0.0}, "spin_in_its_sphere_in_HSE06": {"s": -0.001, "p": -0.001, "d": 0.001}, "isotropic_a_MHz": {"HSE06": 30.8, "DD-PBE0": 29.8, "r²SCAN": 36.6, "PBEsol": 29.0, "PBEsol on the mesh": 9.6}, "axial_b_MHz": {"HSE06": 1.04, "DD-PBE0": 1.03, "r²SCAN": 0.97, "PBEsol": 0.51, "PBEsol on the mesh": 0.45}, "principal_values_in_HSE06_MHz": [32.8, 30.7, 28.7], "notes_on_the_results": {"caution": ["Between the one k-point and the mesh, PBEsol differs by over a third in this shell's largest hyperfine coupling, so every method is rough there."]}}, {"nucleus": "¹⁷O", "count": 2, "place_Å": "-1.00 -0.98 1.81", "from_the_nearest_atom_with_the_most_spin_Å": 2.28, "neighbours": "2 Sn at 1.96 to 1.97 Å and 1 Ag at 2.28 Å", "spin_on_each_atom": {"HSE06": 0.021, "DD-PBE0": 0.021, "r²SCAN": 0.026, "PBEsol": 0.026, "PBEsol on the mesh": 0.026}, "spin_in_its_sphere_in_HSE06": {"s": 0.001, "p": 0.02}, "isotropic_a_MHz": {"HSE06": -9.6, "DD-PBE0": -9.57, "r²SCAN": -10.3, "PBEsol": -7.42, "PBEsol on the mesh": -9.29}, "core's_part_of_a_in_HSE06_MHz": 3.18, "axial_b_MHz": {"HSE06": -4.34, "DD-PBE0": -4.35, "r²SCAN": -4.95, "PBEsol": -4.72, "PBEsol on the mesh": -4.63}, "principal_values_in_HSE06_MHz": [-18.3, -5.29, -5.22], "axis_of_b_in_HSE06": "-0.39 -0.39 0.83", "quadrupole_coupling_eQVzz/h_MHz": {"HSE06": -6.53, "DD-PBE0": -6.51, "r²SCAN": -6.2, "PBEsol": -6.23, "PBEsol on the mesh": -6.26}, "η_in_HSE06": 0.71}, {"nucleus": "¹⁷O", "count": 2, "place_Å": "3.32 -3.31 0.00", "from_the_nearest_atom_with_the_most_spin_Å": 4.69, "neighbours": "3 Sn at 2.04 to 2.09 Å", "spin_on_each_atom": {"HSE06": 0.011, "DD-PBE0": 0.011, "r²SCAN": 0.013, "PBEsol": 0.016, "PBEsol on the mesh": 0.015}, "spin_in_its_sphere_in_HSE06": {"s": 0.001, "p": 0.008}, "isotropic_a_MHz": {"HSE06": -11.8, "DD-PBE0": -11.8, "r²SCAN": -15.4, "PBEsol": -20.1, "PBEsol on the mesh": -17.6}, "core's_part_of_a_in_HSE06_MHz": 1.18, "axial_b_MHz": {"HSE06": -1.8, "DD-PBE0": -1.79, "r²SCAN": -2.1, "PBEsol": -2.32, "PBEsol on the mesh": -2.32}, "principal_values_in_HSE06_MHz": [-15.4, -10.1, -10.0], "axis_of_b_in_HSE06": "0.71 -0.71 0.00", "quadrupole_coupling_eQVzz/h_MHz": {"HSE06": 6.43, "DD-PBE0": 6.41, "r²SCAN": 6.19, "PBEsol": 6.37, "PBEsol on the mesh": 6.33}, "η_in_HSE06": 0.14}, {"nucleus": "¹¹⁹Sn", "count": 2, "caution": "Some of these results are doubtful; see the notes after them.", "place_Å": "-2.37 -2.37 1.62", "from_the_nearest_atom_with_the_most_spin_Å": 3.72, "neighbours": "6 O at 1.96 to 2.09 Å", "spin_on_each_atom": {"HSE06": 0.0, "DD-PBE0": 0.0, "r²SCAN": 0.0, "PBEsol": 0.0, "PBEsol on the mesh": 0.0}, "isotropic_a_MHz": {"HSE06": 10.7, "DD-PBE0": 10.3, "r²SCAN": 16.5, "PBEsol": 12.0, "PBEsol on the mesh": -4.57}, "axial_b_MHz": {"HSE06": -0.69, "DD-PBE0": -0.69, "r²SCAN": -0.73, "PBEsol": -0.9, "PBEsol on the mesh": -0.88}, "principal_values_in_HSE06_MHz": [11.7, 11.0, 9.31], "axis_of_b_in_HSE06": "0.71 0.71 0.07", "notes_on_the_results": {"caution": ["Between the one k-point and the mesh, PBEsol differs by over a third in this shell's largest hyperfine coupling, so every method is rough there."]}}], "agreement_between_methods": {"about": "Each is against HSE06. The overlap is 1 − Σ|s − s′|/Σ(|s| + |s′|) over all atoms, and is 1 where their spins are the same. The counts and the mean are over the shells above that have a principal value of 5 MHz or more in HSE06, and the mean is of the changes' sizes, in the principal value whose axis lies nearest to that of HSE06's largest. DD-PBE0 has nearly HSE06's share of exact exchange in this host, so their agreement is little test.", "DD-PBE0": {"overlap_of_the_atoms'_spins": 1.0, "shells_with_the_same_sign_of_a": "8 of 8", "same_strongest_shell": true, "mean_change_in_the_largest_principal_value_percent": 1}, "r²SCAN": {"overlap_of_the_atoms'_spins": 0.95, "shells_with_the_same_sign_of_a": "8 of 8", "same_strongest_shell": false, "mean_change_in_the_largest_principal_value_percent": 25}, "PBEsol": {"overlap_of_the_atoms'_spins": 0.89, "shells_with_the_same_sign_of_a": "8 of 8", "same_strongest_shell": false, "mean_change_in_the_largest_principal_value_percent": 43}}, "host_crystal": {"space_group": "P4_2/mnm", "primitive_cell_Å": ["0.0000 0.0000 3.2007", "4.7596 0.0000 0.0000", "0.0000 4.7596 0.0000"], "supercell_matrix": [[-2, 2, -1], [2, -1, -2], [-2, -2, 1]], "nearest_image_Å": 12.4}, "run_times": ["a rough start in PBEsol or PBEsol+U, an HSE06 relaxation, and the couplings in HSE06 and then in the three other methods, and in PBEsol on a mesh, in VASP (120 atoms): 16,168 s on 16 vCPUs (AMD EPYC)."]}